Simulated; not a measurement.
{"formula": "ZnNiCr4S8", "space_group": "F-43m", "property": "magnetic ground state among collinear orders", "method": {"name": "r²SCAN", "program": "dft", "known_error": "On insulators without a U in our tests, it told rightly whether a magnet has a net moment or is an antiferromagnet in 124 of 135, missed measured ordered moments by 0.4 μB on average, and gave an order to 9 of 22 that really have none. Its competing phases and elements may have used one too. Put on one zero, their energies agreed within 0.13 meV per atom in nine of ten, but about one magnetic run in fifty ended in another state."}, "notes": ["The moments are spins alone, and a site's is that within a sphere whose radius is about 0.4 of its atom's shortest bond.", "A label such as S1 counts that element's sites, in the structure's order.", "r²SCAN's large moments can open a gap in a chalcogenide or pnictide of Fe, Co or Ni that is really a metal, as FeSe is, though a real gap may also be over twice as wide."], "caution": "Some of these results are doubtful; see the notes after them.", "structure": {"cell": {"a": 9.935}, "sites": [["Zn", "4a", 0, 0, 0], ["Ni", "4c", 0.25, 0.25, 0.25], ["Cr", "16e", 0.6243, 0.6243, 0.6243], ["S", "16e", 0.3824, 0.3824, 0.3824], ["S", "16e", 0.8654, 0.8654, 0.8654]], "relaxed_in": "r²SCAN", "starting_structure": "a calculated one, made by putting other elements into a structure from the Materials Project or the Crystallography Open Database and relaxing it with the learned potential PET-OMat"}, "values": {"magnetic_order": "ferrimagnetic", "kind_of_order_is_decided_in_this_method": true, "net_moment_μB_per_formula_unit": 10.0, "magnetisation_T": 0.48, "site_moments_μB": {"Ni": -1.32, "Cr": 2.73, "S1": [-0.08, -0.12], "S2": -0.07}, "list_of_orders_from_another_structure_or_filling": [{"order": "spins opposed in 1/4 of the Cr–Cr pairs at 3.52 Å and 3/4 of the Cr–Ni pairs at 4.12 Å", "energy_meV_per_magnetic_atom": -79}, {"order": "spins opposed in 1/3 of the Cr–Cr pairs at 3.52 Å and half of the Cr–Ni pairs at 4.12 Å", "energy_meV_per_magnetic_atom": -68}, {"order": "spins opposed in half of the Cr–Cr pairs at 3.52 Å and 3/4 of the Cr–Ni pairs at 4.12 Å", "energy_meV_per_magnetic_atom": -67}, {"order": "the ground state's order (spins opposed in none of the Cr–Cr pairs at 3.52 Å and all of the Cr–Ni pairs at 4.12 Å)", "energy_meV_per_magnetic_atom": -58}, {"order": "parallel spins", "energy_meV_per_magnetic_atom": 0}]}, "ground_state": {"method": "r²SCAN", "program": "dft", "energy_above_hull_meV_per_atom": 3}, "notes_on_the_results": {"notes": ["By their coarse meshes of k-points, the list's energies can be several meV off.", "The runs in the list of orders had another structure, spin state or filling of the orbitals than the ground state, so their energies don't measure the coupling of its spins.", "In a separate calculation of its elastic constants at 0 K, a strain lowered the structure's energy, so it came out mechanically unstable. These values are for it undistorted.", "Spins are parallel out to 3.53 Å, and opposed in all of the Cr–Ni pairs at 4.12 Å.", "This is the lowest state found from 11 collinear starts. The list's distances and energies, per Ni or Cr atom, are from rougher runs with fewer k-points, on the structure to which parallel spins first relaxed. With the two compared states relaxed and with the full k-points, this state lies 61 meV per Ni or Cr atom below parallel spins. The order that is lowest in the list ends 12.0 meV per Ni or Cr atom above this one. The list leaves out further states, from −59 up. In the list, the states at −58 and 0 are metals.", "Parallel spins gain 38 meV per Ni or Cr atom by a distortion that changes the crystal's symmetry, to which an opposed order led, and the comparison allows for that.", "A distortion to a lower symmetry strains the crystal by up to 1.3% and shifts atoms by up to 0.05 Å, which is averaged out in the structure that is given. Before that averaging, 3/4 of Cr has 6 S (3 at 2.39, 1 at 2.40 and 2 at 2.41 Å) and 1/4 has 6 S (3 at 2.39 and 3 at 2.43 Å)."]}}